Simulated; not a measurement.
{"material": "amorphous Ge₂₂As₁₉Se₃₁Te₂₈", "nominal_atomic_percent": {"As": 19.0, "Ge": 22.0, "Se": 31.0, "Te": 28.0}, "how_its_cells_were_made": "A learned potential (a NEP) cooled 6 melts of about 100 atoms (starting temperature 1200 K) at 0.7 K/ps, under 0.3 GPa, and another, PET-MAD, annealed them. VASP, in r²SCAN+rVV10 without spin, then relaxed each glass's atoms and volume at 0 K. The melts were cooled under a load, which was chosen to bring six trial glasses near their measured densities. So fast a quench leaves more disorder than a real glass has, and the composition may really crystallise or unmix.", "cell": "Number 6 of 6. One cell's values scatter about the glass's.", "atoms_in_the_cell": {"As": 20, "Ge": 23, "Se": 32, "Te": 29}, "structure": {"method": "A learned potential's quench, last relaxed in r²SCAN+rVV10 by our DFT code.", "cubic_cell_side_angstrom": 14.687, "positions_angstrom": {"As": [[13.56, 13.53, 6.34], [9.2, 2.44, 4.67], [13.41, 0.43, 0.32], [13.46, 12.19, 14.14], [10.97, 14.53, 3.41], [14.59, 10.38, 9.44], [4.77, 10.34, 12.8], [11.32, 1.22, 1.36], [1.86, 5.49, 7.09], [1.22, 3.88, 1.66], [2.64, 4.5, 12.44], [5.28, 13.47, 0.27], [14.33, 12.45, 3.17], [3.47, 6.89, 10.12], [2.81, 2.15, 9.0], [13.03, 14.47, 8.63], [6.31, 3.28, 8.61], [2.9, 8.77, 8.61], [7.25, 5.23, 11.37], [2.25, 10.53, 10.24]], "Ge": [[14.48, 2.62, 0.01], [0.04, 0.07, 2.33], [12.32, 2.87, 11.9], [5.43, 7.54, 1.69], [12.58, 0.77, 5.03], [4.86, 11.26, 4.78], [7.23, 9.01, 2.6], [2.21, 13.0, 7.3], [13.75, 12.62, 10.23], [3.03, 2.15, 2.15], [10.05, 10.92, 8.9], [2.73, 9.37, 3.65], [10.02, 9.3, 5.66], [5.85, 0.08, 3.74], [9.63, 7.61, 10.92], [8.16, 8.04, 13.73], [0.27, 6.75, 3.85], [9.58, 13.19, 5.93], [11.83, 6.5, 3.08], [9.57, 0.48, 13.04], [8.93, 3.44, 11.2], [12.2, 8.15, 8.0], [7.93, 5.64, 3.63]], "Se": [[5.69, 5.42, 2.8], [2.93, 11.74, 3.46], [11.88, 7.94, 10.36], [11.91, 10.44, 7.27], [0.49, 9.09, 4.28], [10.0, 14.1, 0.41], [14.35, 2.53, 10.66], [0.87, 11.0, 7.31], [10.42, 7.11, 6.85], [11.91, 12.39, 2.9], [8.96, 2.72, 13.48], [9.8, 6.44, 13.02], [2.59, 9.3, 12.28], [4.88, 1.43, 8.0], [0.38, 11.43, 1.1], [3.58, 12.08, 13.96], [4.49, 8.93, 5.19], [3.18, 8.29, 1.57], [7.94, 4.26, 5.58], [2.25, 0.04, 1.33], [12.84, 4.12, 13.87], [2.36, 5.27, 0.05], [5.44, 3.77, 10.78], [9.03, 9.02, 1.03], [14.25, 1.98, 3.74], [4.08, 5.64, 8.03], [11.69, 0.58, 11.93], [8.37, 9.46, 11.8], [11.07, 4.25, 10.46], [7.91, 7.82, 4.58], [1.06, 14.42, 5.8], [14.41, 7.51, 7.87]], "Te": [[7.68, 0.59, 5.83], [2.57, 5.7, 4.5], [1.35, 2.1, 12.52], [7.24, 1.64, 1.95], [7.41, 12.17, 13.99], [2.14, 14.34, 9.57], [6.92, 11.55, 3.15], [4.98, 0.78, 13.25], [11.55, 11.75, 11.46], [11.18, 2.43, 6.45], [4.02, 1.93, 4.53], [5.2, 2.76, 0.5], [1.12, 5.87, 10.81], [5.81, 6.92, 13.89], [7.91, 13.63, 11.7], [11.61, 9.02, 3.44], [5.32, 11.53, 10.47], [5.54, 9.22, 9.05], [1.27, 2.89, 7.02], [8.26, 6.27, 9.12], [0.46, 13.29, 12.37], [7.9, 11.55, 7.18], [13.1, 5.49, 5.14], [9.88, 5.01, 2.02], [4.82, 12.77, 6.91], [13.03, 9.92, 12.88], [8.31, 1.69, 9.38], [10.48, 13.65, 8.53], [13.88, 6.54, 1.42]]}}, "density": {"method": "The volume that VASP's r²SCAN+rVV10 gave after the learned potential's quench.", "known_error": "It was about 4% under the measured density in 32 chalcogenide glasses and films.", "g_per_cm3": 4.93}, "thermal_conductivity": {"method": "Calculated by the harmonic theory of Allen and Feldman, in r²SCAN+rVV10 without spin, by our plane-wave PAW DFT code. That relaxed the cell's atoms again at its volume, to 0.003 eV/Å, and found its force constants by perturbation theory, at 300 eV and Γ. They were interpolated to 4×4×4 wavevectors, with the long-ranged forces of the Born charges. A mode's diffusivity sums its couplings to the others by the heat flux, and we gave that sum's delta function a Gaussian's standard deviation of 0.34 meV, which is four spacings of the lower half of the modes. The modes have Bose–Einstein statistics, and the structure is frozen at every temperature. Anharmonicity, the long free paths of sound waves, any electrons' heat and a film's interfaces are left out.", "known_error": "It usually reads low, and it failed its check on changes. For about 35 chalcogenide glasses and films at room temperature, it gave a median of about 0.75 of the measured value, and 0.6 to 1.15 for eight in ten. Most bulk selenides read about 0.7, as did Ge₂Sb₂Te₅, the best-measured film, while one laboratory's films and two Te-rich glasses mostly read high. It followed the changes among bulk Ge–Ga–Se glasses, but among like tellurides it did worse than assuming none. Other temperatures are unchecked, and many such glasses soften or crystallise below 600 K.", "at_300_k_w_per_m_k": 0.141, "along_x_y_and_z_at_300_k_w_per_m_k": [0.158, 0.125, 0.142], "by_temperature_w_per_m_k": {"100 K": 0.13, "150 K": 0.137, "200 K": 0.139, "250 K": 0.141, "300 K": 0.141, "400 K": 0.142, "500 K": 0.142, "600 K": 0.143}}, "dielectric_response": {"method": "Perturbation theory in r²SCAN+rVV10 by our DFT code, on one shifted k-point, with the ions' part from the harmonic modes at Γ. One soft mode can dominate that part in a cell.", "known_error": "These weren't checked against measurements, and defect levels in a quenched cell's gap can inflate them. In 99 chalcogenide cells the electronic constant was a median 6% above that of a method in VASP, and the static one 9%. In this cell, the program warned that the k-points may be too few for this response.", "electronic_dielectric_constant": 11.5, "static_dielectric_constant": 16.8, "mean_born_charges_e": {"As": 1.04, "Ge": 2.18, "Se": -1.56, "Te": -0.73}}, "run_times": ["r²SCAN+rVV10 relaxation, perturbation theory with a field and Allen–Feldman sums in our DFT code (104 atoms): 3,084 s on 16 vCPUs (AMD EPYC)."]}